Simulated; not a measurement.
{"formula": "Y", "space_group": "P6_3/mmc", "property": "the elastic constants, and the bulk, shear and Young's moduli", "method": {"name": "small strains, starting from the crystal as relaxed in r²SCAN+D4", "program": "our DFT code", "run_in": "r²SCAN+D4", "as_run": ["Our DFT code strained the relaxed crystal, in r²SCAN+D4."], "in_general": "The cell is strained slightly along each independent direction, its atoms are relaxed, and the elastic constants are read from the stresses, in the ground state's own method and magnetic order. The moduli are Hill's means for a dense polycrystal at 0 K. They say how a perfect crystal gives at first, and nothing of when it yields or breaks. Our DFT code, VASP or ABINIT gives the forces and stresses, and our own scripts fit the constants to them. Outside our DFT code they also relax the atoms, and they correct VASP's stress for its cutoff."}, "notes": ["Our DFT code strained the relaxed crystal, in r²SCAN+D4."], "structure": {"cell": {"a": 3.631, "c": 5.861}, "sites": [["Y", "2c", "1/3", "2/3", 0.25]], "relaxed_in": "r²SCAN+D4", "starting_structure": "a measured one from the Crystallography Open Database"}, "values": {"bulk_modulus_in_GPa": 42, "shear_modulus_in_GPa": 29, "Young's_modulus_in_GPa": 70}, "notes_on_the_results": {"notes": ["Elastic constants in GPa (atoms relaxed under strains of about 2%, x along a and y in the plane of a and b): C₁₁ = 83.6, C₁₂ = 29.2, C₁₃ = 17.1, C₃₃ = 82.4, C₄₄ = 27.5.", "A polycrystal, by Hill's mean: bulk modulus 41.8 GPa, shear modulus 28.7 GPa, Young's modulus 70.1 GPa, Poisson's ratio 0.22.", "A scan of these strained cells with the program dftd4 found no sharp step in D4."]}, "run_times": {"this_calculation": ["Our DFT code, r²SCAN+D4 relaxation in a fixed cell for the elastic constants, 5 runs (2 atoms, 7,406 k-points, spin-polarised): from 10 s (1 step) to 2.0 min (4 steps) on 16 vCPUs (AMD EPYC), summing to 3.9 min.", "dftd4, D4 dispersion coefficients under strain (2 atoms): 1 s on 4 vCPUs (Intel Xeon).", "Together these used 62 vCPU-minutes."]}}